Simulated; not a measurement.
{"series": "Steps on Al(100)", "what_changes": "the step's direction", "about": "These values are gathered from the members' own records, and the series may have further members that aren't given here. A pair of members is compared in the methods that have both. The methods disagree on it if two put it in opposite orders, each by more than any stated margin, and it's otherwise too close to tell if one is within that margin. Signs are counted likewise. A percentage is null where the mean size is within the margin. Agreement between methods doesn't show that they're right.", "quantities": [{"quantity": "the step's energy with the widest terraces calculated, in meV/Å", "methods_and_checks": ["Single points in VASP on PBEsol's structures, each stretched to the method's own bulk lattice, at 0 K and with no reconstruction. The slabs are about 24 Å thick, with 0.6 eV of smearing. The k-mesh is about 1.4 times as dense each way as our usual one. The method missed our check against eight measured ratios of step energies, with a median error of 14% in r²SCAN+rVV10."], "members": [{"member": "the step along [010]", "note": "Of the (401) face: The thinner slab moves PBEsol's dipole of 0.030 debye by 0.011, so the dipoles are only rough. Of the (501) face: The thinner slab moves PBEsol's dipole of 0.037 debye by 0.014, so the dipoles are only rough. Of the (701) face: The thinner slab moves PBEsol's dipole of 0.033 debye by 0.023, so the dipoles are only rough. Of the (3 -1 1) face: The thinner slab moves PBEsol's dipole of 0.024 debye by 0.011, so the dipoles are only rough. Of the (5 -1 1) face: The thinner slab moves PBEsol's dipole of 0.020 debye by 0.008, so the dipoles are only rough. Of the (7 -1 1) face: The thinner slab moves PBEsol's dipole of 0.021 debye by 0.009, so the dipoles are only rough. Of the (11 -1 1) face: A numerical check moves PBEsol's 114 meV by 14 meV, so the values may be off by about as much. The thinner slab moves PBEsol's dipole of 0.020 debye by 0.023, so the dipoles are only rough.", "r²SCAN+rVV10": 58.8, "PBEsol": 56.6, "RPBE": 43.4, "LDA": 55.5}, {"member": "the step along [011]", "note": "Of the (401) face: The thinner slab moves PBEsol's dipole of 0.030 debye by 0.011, so the dipoles are only rough. Of the (501) face: The thinner slab moves PBEsol's dipole of 0.037 debye by 0.014, so the dipoles are only rough. Of the (701) face: The thinner slab moves PBEsol's dipole of 0.033 debye by 0.023, so the dipoles are only rough. Of the (3 -1 1) face: The thinner slab moves PBEsol's dipole of 0.024 debye by 0.011, so the dipoles are only rough. Of the (5 -1 1) face: The thinner slab moves PBEsol's dipole of 0.020 debye by 0.008, so the dipoles are only rough. Of the (7 -1 1) face: The thinner slab moves PBEsol's dipole of 0.021 debye by 0.009, so the dipoles are only rough. Of the (11 -1 1) face: A numerical check moves PBEsol's 114 meV by 14 meV, so the values may be off by about as much. The thinner slab moves PBEsol's dipole of 0.020 debye by 0.023, so the dipoles are only rough.", "r²SCAN+rVV10": 43.6, "PBEsol": 40.0, "RPBE": 28.6, "LDA": 39.4}], "agreement": {"margin": 3.0, "all methods": {"on_each_member's_sign": {"agree": 2, "disagree": 0}, "on_each_pair's_order": {"agree": 1, "disagree": 0}}, "PBEsol against r²SCAN+rVV10": {"on_each_member's_sign": {"agree": 2, "disagree": 0}, "on_each_pair's_order": {"agree": 1, "disagree": 0}, "mean_difference": -2.9, "mean_absolute_difference_as_percent_of_the_mean_size": 5.7, "mean_absolute_difference_in_changes_between_members_as_percent_of_their_mean_size": 9.2}, "RPBE against r²SCAN+rVV10": {"on_each_member's_sign": {"agree": 2, "disagree": 0}, "on_each_pair's_order": {"agree": 1, "disagree": 0}, "mean_difference": -15.2, "mean_absolute_difference_as_percent_of_the_mean_size": 29.7, "mean_absolute_difference_in_changes_between_members_as_percent_of_their_mean_size": 2.6}, "LDA against r²SCAN+rVV10": {"on_each_member's_sign": {"agree": 2, "disagree": 0}, "on_each_pair's_order": {"agree": 1, "disagree": 0}, "mean_difference": -3.75, "mean_absolute_difference_as_percent_of_the_mean_size": 7.3, "mean_absolute_difference_in_changes_between_members_as_percent_of_their_mean_size": 5.9}}}]}